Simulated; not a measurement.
{"material": "Tl(0001) on C(110) (diamond structure)", "family": "metal films on covalent crystals", "design": {"metal": "Tl(0001)", "substrate": "diamond(110)"}, "interface": "Tl(0001) on C(110) (diamond structure)", "metal_structure": "hcp", "model": "A clean film on a clean face, at 0 K. It is strained to a common cell with at least six of its atoms to a layer, and never to a smaller one or a multiple of that, even where the two lattices match, so it usually meets the face at many different sites. The work of adhesion is the work to part them, or twice the metal's surface energy if that is less. The contact angle follows from it by the Young–Dupré equation.", "method": "r²SCAN+rVV10 with PAW at 450 eV, in the DFT code. The learned potential PET-MAD searched for the face's reconstruction and the film's placing, and DFT relaxed the lowest that it found, with the ceramic's lower half held and the film's outer layers rigid. There is no dipole correction. Each material's crystal and surface energy, and an insulator's band edges, were calculated once beforehand, and aren't among this design's timed runs.", "check_against_measurements": {"summary": "This method failed its check. The work of adhesion was compared with published wetting, mostly read at second hand. Nearly all is of liquid drops, whose works were divided by 0.78, the median ratio of the liquids' measured tensions to the calculated surface energies. On 27 pairs, changes were 0.65 J/m² off, where 0.45 was allowed and predicting none gives 0.61, and the values were 0.7 J/m² too high on average, perhaps because the measured faces were oxidised. Changes of metal on one crystal were 0.44 off, against 0.70, and changes of crystal 0.92, against 0.36. The angle was not scored, and the height and the barrier are unchecked. Only six of the listed crystals were compared, and no film of Sb, Bi or a compound.", "properties": {}}, "caution": "Some of these results are doubtful; see the notes after them.", "work_of_adhesion_J_per_m2": 0.94, "work_to_part_J_per_m2": 1.67, "work_to_part_before_sides_relax_J_per_m2": 2.28, "work_to_part_by_PET_MAD_J_per_m2": 1.32, "given_back_as_sides_relax_J_per_m2": {"film": 0.25, "ceramic": 0.37}, "contact_angle_degrees": 0, "metal_surface_energy_J_per_m2": 0.47, "ceramic_surface_energy_mean_of_both_faces_J_per_m2": 5.98, "first_layer_above_highest_ceramic_atom_angstrom": 2.14, "first_layer_to_nearest_ceramic_atom": {"Tl–C": {"least_angstrom": 2.4, "mean_angstrom": 2.51, "film_atoms": 7, "film_atoms_near_the_least": 6, "near_means_within_angstrom": 0.35}}, "in_the_top_angstrom_of_a_cell_of_the_bare_face": "4 C", "area_angstrom2": 71.6, "film_principal_strains": [0.0407, -0.0675], "angle_as_laid_between_film_shortest_in_plane_bond_and_face_shortest_repeat_degrees": 25.2, "k_mesh": [4, 2, 1], "electron_barrier_with_HSE06_edges_eV": 3.95, "ceramic_HSE06_gap_on_its_mesh_eV": 5.34, "barrier_range_over_the_middle_atoms_eV": 0.23, "barrier_definition": "The bulk's HSE06 conduction edge, lined up on the electrostatic potential at the slab's middle atoms, less the slab's r²SCAN+rVV10 Fermi level. The range is the span of those atoms' line-ups. That span is between single sites of a thin, relaxed slab, and isn't the mean's error. In 173 test designs the innermost atoms alone moved the mean by at most about 0.25 eV.", "bulk_HSE06_and_r2SCAN_edges_seconds_on_16_CPUs": 7, "structure_relaxed_by_PET_MAD": {"cell_angstrom": [[5.032, 3.558, 0.0], [-5.032, 10.674, 0.0], [0.0, 0.0, 29.359]], "elements": ["C", "C", "C", "C", "C", "C", "C", "C", "C", "C", "C", "C", "C", "C", "C", "C", "C", "C", "C", "C", "C", "C", "C", "C", "C", "C", "C", "C", "C", "C", "C", "C", "C", "C", "C", "C", "C", "C", "C", "C", "C", "C", "C", "C", "C", "C", "C", "C", "C", "C", "C", "C", "C", "C", "C", "C", "C", "C", "C", "C", "C", "C", "C", "C", "C", "C", "C", "C", "C", "C", "C", "C", "C", "C", "C", "C", "C", "C", "C", "C", "C", "C", "C", "C", "C", "C", "C", "C", "C", "C", "C", "C", "C", "C", "C", "C", "C", "C", "C", "C", "C", "C", "C", "C", "C", "C", "C", "C", "C", "C", "C", "C", "Tl", "Tl", "Tl", "Tl", "Tl", "Tl", "Tl", "Tl", "Tl", "Tl", "Tl", "Tl", "Tl", "Tl", "Tl", "Tl", "Tl", "Tl", "Tl", "Tl", "Tl", "Tl", "Tl", "Tl", "Tl", "Tl", "Tl", "Tl"], "positions_angstrom": [[3.774, 2.775, 5.503], [-1.258, 2.775, 5.503], [-1.258, 6.333, 5.503], [-1.258, 9.891, 5.503], [1.258, 2.775, 5.503], [1.258, 6.333, 5.503], [1.258, 9.891, 5.503], [-3.774, 9.891, 5.503], [-2.516, 10.569, 5.5], [2.516, 3.453, 5.5], [2.516, 7.011, 5.5], [-2.516, 7.011, 5.5], [0.0, 14.127, 5.5], [0.0, 3.453, 5.5], [0.0, 7.011, 5.5], [0.0, 10.569, 5.5], [0.0, 0.923, 6.558], [0.0, 4.481, 6.558], [0.0, 8.039, 6.558], [0.0, 11.598, 6.558], [-2.516, 11.598, 6.558], [2.516, 4.481, 6.558], [2.516, 8.039, 6.558], [-2.516, 8.039, 6.558], [-1.258, 12.419, 6.558], [3.774, 5.303, 6.558], [-1.258, 5.303, 6.558], [-1.258, 8.861, 6.558], [1.258, 1.745, 6.558], [1.258, 5.303, 6.558], [1.258, 8.861, 6.558], [-3.774, 8.861, 6.558], [3.774, 2.672, 7.852], [-1.258, 2.672, 7.852], [-1.258, 6.23, 7.852], [-1.258, 9.788, 7.852], [1.258, 2.672, 7.852], [1.258, 6.23, 7.852], [1.258, 9.788, 7.852], [-3.774, 9.788, 7.852], [-2.516, 10.671, 7.852], [2.516, 3.555, 7.852], [2.516, 7.113, 7.852], [-2.516, 7.113, 7.852], [0.0, 14.229, 7.852], [0.0, 3.555, 7.852], [0.0, 7.113, 7.852], [0.0, 10.671, 7.852], [0.0, 0.89, 9.108], [0.0, 4.448, 9.108], [-0.0, 8.006, 9.108], [-0.0, 11.564, 9.108], [-2.516, 11.564, 9.108], [2.516, 4.448, 9.108], [2.516, 8.006, 9.108], [-2.516, 8.006, 9.108], [1.258, 1.779, 9.108], [1.258, 5.337, 9.108], [1.258, 8.895, 9.108], [-3.774, 8.895, 9.108], [-1.258, 12.453, 9.108], [3.774, 5.337, 9.108], [-1.258, 5.337, 9.108], [-1.258, 8.895, 9.108], [3.77, 2.67, 10.364], [-1.26, 2.67, 10.37], [-1.26, 6.229, 10.374], [-1.255, 9.788, 10.371], [1.257, 2.668, 10.366], [1.256, 6.229, 10.373], [1.261, 9.787, 10.372], [-3.772, 9.789, 10.367], [-2.514, 10.671, 10.367], [2.513, 3.555, 10.366], [2.515, 7.113, 10.374], [-2.515, 7.117, 10.372], [-0.003, 14.229, 10.364], [-0.001, 3.556, 10.368], [-0.002, 7.115, 10.371], [0.004, 10.675, 10.365], [-0.006, 0.898, 11.63], [-0.002, 4.46, 11.642], [-0.002, 8.026, 11.644], [0.005, 11.597, 11.631], [-2.515, 11.567, 11.636], [2.512, 4.476, 11.648], [2.515, 8.021, 11.672], [-2.514, 8.049, 11.655], [1.257, 1.741, 11.635], [1.252, 5.318, 11.647], [1.258, 8.868, 11.653], [-3.772, 8.898, 11.639], [-1.261, 12.428, 11.63], [3.773, 5.317, 11.639], [-1.259, 5.307, 11.662], [-1.253, 8.891, 11.65], [3.762, 2.725, 12.799], [-1.255, 2.721, 12.834], [-1.259, 6.316, 12.808], [-1.24, 9.873, 12.842], [1.263, 2.724, 12.78], [1.248, 6.294, 12.832], [1.257, 9.877, 12.792], [-3.777, 9.856, 12.845], [-2.51, 10.618, 12.856], [2.511, 3.456, 12.765], [2.514, 7.006, 12.823], [-2.516, 7.032, 12.782], [-0.015, 14.171, 12.827], [0.008, 3.482, 12.824], [-0.005, 7.058, 12.832], [0.013, 10.637, 12.794], [0.886, 12.141, 14.846], [4.791, 12.269, 14.785], [2.938, 9.901, 15.448], [-0.584, 15.424, 14.792], [2.68, 15.632, 14.832], [2.411, 21.164, 15.574], [0.613, 18.854, 14.835], [2.88, 13.284, 18.036], [1.4, 10.282, 18.366], [5.106, 10.812, 18.244], [0.749, 15.87, 17.855], [4.334, 16.344, 17.89], [-1.304, 18.458, 18.468], [2.223, 18.87, 18.257], [1.235, 12.536, 21.101], [4.829, 13.044, 21.101], [3.391, 9.995, 21.101], [-0.922, 15.078, 21.101], [2.672, 15.586, 21.101], [1.953, 21.177, 21.101], [0.516, 18.127, 21.101], [2.912, 13.722, 23.859], [1.474, 10.672, 23.859], [5.068, 11.181, 23.859], [0.755, 16.264, 23.859], [4.35, 16.772, 23.859], [-1.401, 18.805, 23.859], [2.193, 19.313, 23.859]]}, "structure_relaxed_by_DFT": {"cell_angstrom": [[5.032, 3.558, 0.0], [-5.032, 10.674, 0.0], [0.0, 0.0, 29.359]], "elements": ["C", "C", "C", "C", "C", "C", "C", "C", "C", "C", "C", "C", "C", "C", "C", "C", "C", "C", "C", "C", "C", "C", "C", "C", "C", "C", "C", "C", "C", "C", "C", "C", "C", "C", "C", "C", "C", "C", "C", "C", "C", "C", "C", "C", "C", "C", "C", "C", "C", "C", "C", "C", "C", "C", "C", "C", "C", "C", "C", "C", "C", "C", "C", "C", "C", "C", "C", "C", "C", "C", "C", "C", "C", "C", "C", "C", "C", "C", "C", "C", "C", "C", "C", "C", "C", "C", "C", "C", "C", "C", "C", "C", "C", "C", "C", "C", "C", "C", "C", "C", "C", "C", "C", "C", "C", "C", "C", "C", "C", "C", "C", "C", "Tl", "Tl", "Tl", "Tl", "Tl", "Tl", "Tl", "Tl", "Tl", "Tl", "Tl", "Tl", "Tl", "Tl", "Tl", "Tl", "Tl", "Tl", "Tl", "Tl", "Tl", "Tl", "Tl", "Tl", "Tl", "Tl", "Tl", "Tl"], "positions_angstrom": [[3.774, 2.775, 5.503], [-1.258, 2.775, 5.503], [-1.258, 6.333, 5.503], [-1.258, 9.891, 5.503], [1.258, 2.775, 5.503], [1.258, 6.333, 5.503], [1.258, 9.891, 5.503], [-3.774, 9.891, 5.503], [-2.516, 10.569, 5.5], [2.516, 3.453, 5.5], [2.516, 7.011, 5.5], [-2.516, 7.011, 5.5], [0.0, 14.127, 5.5], [0.0, 3.453, 5.5], [0.0, 7.011, 5.5], [0.0, 10.569, 5.5], [0.0, 0.923, 6.558], [0.0, 4.481, 6.558], [0.0, 8.039, 6.558], [0.0, 11.598, 6.558], [-2.516, 11.598, 6.558], [2.516, 4.481, 6.558], [2.516, 8.039, 6.558], [-2.516, 8.039, 6.558], [-1.258, 12.419, 6.558], [3.774, 5.303, 6.558], [-1.258, 5.303, 6.558], [-1.258, 8.861, 6.558], [1.258, 1.745, 6.558], [1.258, 5.303, 6.558], [1.258, 8.861, 6.558], [-3.774, 8.861, 6.558], [3.774, 2.672, 7.852], [-1.258, 2.672, 7.852], [-1.258, 6.23, 7.852], [-1.258, 9.788, 7.852], [1.258, 2.672, 7.852], [1.258, 6.23, 7.852], [1.258, 9.788, 7.852], [-3.774, 9.788, 7.852], [-2.516, 10.671, 7.852], [2.516, 3.555, 7.852], [2.516, 7.113, 7.852], [-2.516, 7.113, 7.852], [0.0, 14.229, 7.852], [0.0, 3.555, 7.852], [0.0, 7.113, 7.852], [0.0, 10.671, 7.852], [0.0, 0.89, 9.108], [0.0, 4.448, 9.108], [0.0, 8.006, 9.108], [0.0, 11.564, 9.108], [-2.516, 11.564, 9.108], [2.516, 4.448, 9.108], [2.516, 8.006, 9.108], [-2.516, 8.006, 9.108], [1.258, 1.779, 9.108], [1.258, 5.337, 9.108], [1.258, 8.895, 9.108], [-3.774, 8.895, 9.108], [-1.258, 12.453, 9.108], [3.774, 5.337, 9.108], [-1.258, 5.337, 9.108], [-1.258, 8.895, 9.108], [3.77, 2.67, 10.363], [-1.259, 2.67, 10.37], [-1.259, 6.23, 10.375], [-1.254, 9.79, 10.368], [1.258, 2.667, 10.367], [1.256, 6.23, 10.372], [1.264, 9.788, 10.37], [-3.772, 9.79, 10.364], [-2.514, 10.669, 10.365], [2.514, 3.553, 10.368], [2.516, 7.111, 10.377], [-2.513, 7.117, 10.374], [-0.002, 14.227, 10.363], [-0.001, 3.553, 10.368], [-0.001, 7.114, 10.37], [0.006, 10.673, 10.365], [-0.003, 0.892, 11.629], [0.0, 4.456, 11.638], [0.001, 8.03, 11.638], [0.007, 11.596, 11.627], [-2.513, 11.558, 11.635], [2.513, 4.477, 11.647], [2.516, 8.01, 11.67], [-2.513, 8.052, 11.652], [1.259, 1.734, 11.635], [1.252, 5.32, 11.644], [1.261, 8.867, 11.649], [-3.772, 8.903, 11.637], [-1.26, 12.423, 11.629], [3.776, 5.317, 11.64], [-1.257, 5.303, 11.664], [-1.25, 8.898, 11.645], [3.758, 2.726, 12.779], [-1.25, 2.716, 12.82], [-1.26, 6.324, 12.772], [-1.235, 9.863, 12.83], [1.268, 2.724, 12.775], [1.246, 6.28, 12.821], [1.261, 9.874, 12.769], [-3.779, 9.849, 12.834], [-2.509, 10.62, 12.853], [2.511, 3.459, 12.763], [2.516, 7.018, 12.834], [-2.512, 7.034, 12.776], [-0.016, 14.17, 12.813], [0.009, 3.478, 12.797], [-0.002, 7.061, 12.805], [0.021, 10.637, 12.788], [0.839, 12.109, 14.804], [4.773, 12.237, 14.751], [2.912, 9.964, 15.556], [-0.561, 15.421, 14.79], [2.66, 15.635, 14.789], [2.449, 21.219, 15.457], [0.579, 18.919, 14.8], [2.832, 13.385, 17.847], [1.291, 10.45, 18.28], [5.098, 10.972, 18.079], [0.708, 15.945, 17.809], [4.235, 16.478, 17.643], [-1.312, 18.585, 18.321], [2.154, 18.973, 18.018], [1.238, 12.525, 20.925], [4.832, 13.033, 20.925], [3.394, 9.983, 20.925], [-0.919, 15.066, 20.925], [2.676, 15.574, 20.925], [1.957, 21.166, 20.925], [0.519, 18.116, 20.925], [2.915, 13.711, 23.683], [1.477, 10.661, 23.683], [5.072, 11.169, 23.683], [0.759, 16.252, 23.683], [4.353, 16.76, 23.683], [-1.398, 18.794, 23.683], [2.196, 19.302, 23.683]]}, "work_of_adhesion_is_capped": "The calculated work to part is larger than the metal's own work of cohesion, so the work of adhesion is the latter. The work to part is the interface's, and a margin of under about 0.1 J/m² doesn't settle which would break first.", "notes_on_the_results": {"warnings": ["The first layer's atoms have moved sideways against one another by 0.6 Å in rms, so that layer has turned or rearranged under the rest of the film, and the results are for that structure. In PET-MAD this placing takes 1.32 J/m² to part, against a median of 1.31 for all 16."]}, "run_times": ["search of a film's placings with PET-MAD (140 atoms): 86 s on 16 vCPUs (AMD EPYC).", "r²SCAN+rVV10 relaxation of a slab, 5 runs (28 to 140 atoms): 49 to 479 s each on 16 vCPUs (AMD EPYC, Intel Xeon).", "r²SCAN+rVV10 levels of a slab (140 atoms): 43 s on 16 vCPUs (AMD EPYC)."]}